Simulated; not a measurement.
{"material": "amorphous SiO₂/largely crystalline HfO₂ with an oxide layer of 75% Dy and 25% Ge", "family": "dipole layers between amorphous silica and largely crystalline hafnia", "design": {"dopant": "Ge", "codopant": "Dy", "share": 75}, "added_cations_1e14_per_cm2": {"Dy": 5.44, "Ge": 1.81}, "method": "Learned potentials made this structure. NEP89 quenched the two films, and PET-MAD relaxed them, and then, with every mass set to 25 u, melted the middle of the stack at 5000 K, held it at 3200 K for 4.5 ps, cooled it to 1400 K in 9 ps and then to 100 K, and relaxed it. r²SCAN in our DFT code at 500 eV (PAW, Γ point, dipole correction) then relaxed it for up to 12 steps, towards 0.12 eV/Å. Atoms tagged 0 stayed where the potentials put them, and those tagged 2 moved as one body. The undoped stacks' and crystalline oxides' values were calculated beforehand in our DFT code, with the same PAW files. A threshold shift is the vacuum step of a blank, which is the same stack with a layer of HfO₂, less this stack's. The learned potential is poor for open 4f shells, so it melted Y in place of Dy, and only the DFT relaxation tells the two apart. There Dy is trivalent, with its 4f electrons held in the core, so their levels are left out of the gap.", "check_against_measurements": "This method missed its check: for six elements, differences between mean shifts were 0.32 V off, where 0.25 was allowed and predicting no change gives 0.44. That supports a large change's direction, and not its size. The other quantities are unchecked. Measured with Dy alone, in other stacks: about −0.25 V from a 1 nm cap, of which an unknown share reached the interface (Van Elshocht et al., Journal of Vacuum Science and Technology B 27, 209, 2009). No measured shift was compared for Ge.", "limits": "There is no silicon channel, gate metal or fixed charge, and the layer was put at the interface by hand. The potentials have no explicit long-range electrostatics. PET-MAD's energies favour large dipoles more than r²SCAN's do, so it probably exaggerates differences between layers. The slab's free faces can set its gap. The melt's height is fixed by an assumed volume for each oxide, which the added thickness mostly repeats.", "note": "This is one small glass. Its step scatters from glass to glass by 0.6 to 1.2 V, depending on the layer, so only the mean of many is a prediction. A state's shares are as our DFT code divides it among the atoms, and another division would give other shares.", "caution": "Some of these results are doubtful; see the notes after them.", "zero_of_the_shifts": "The blank only adds HfO₂ to HfO₂, which should shift nothing, yet its vacuum step lies 0.26 ± 0.05 V from that of the stack with no layer, for an unknown cause. So the zero of these shifts is unsure by about that much, and those from the blank were mostly more negative than the measured ones.", "threshold_shift_of_all_cells_V": {"mean": -0.312, "standard_error": 0.073, "cells": 125, "mean_from_the_stack_with_no_layer": -0.043}, "r2SCAN": {"vacuum_step_hafnia_less_silica_eV": -0.792, "slab_gap_eV": 4.031, "highest_filled_state_shares": {"Si": 0.0, "O": 0.96, "Hf": 0.04, "Dy": 0.0, "Ge": 0.0}, "lowest_empty_state_shares": {"Si": 0.07, "O": 0.61, "Hf": 0.11, "Dy": 0.08, "Ge": 0.13}, "threshold_shift_V": -1.513, "largest_force_left_eV_per_angstrom": 0.103, "dopants": {"Dy": {"effective_coordination_number": 5.33, "oxygen_bond_angstrom": 2.285, "share_of_its_oxygens_on_Si": 0.52, "share_of_its_oxygens_on_Hf": 0.55}, "Ge": {"effective_coordination_number": 3.99, "oxygen_bond_angstrom": 1.756, "share_of_its_oxygens_on_Si": 0.5, "share_of_its_oxygens_on_Hf": 0.5}}, "Si_O_Si_bridges": 40, "oxygens_on_one_Si": 16, "O_O_bonds": 0}, "structure_from_the_learned_potentials": {"cell_angstrom": [10.5, 10.5, 29.0], "elements": "Si O Si Si Si O O Si O O Si O O O O O Si O Si O O O O Si O Si Si O O O O Si O O O Si Si Si O O O Si Si Si Si O Si O O O O O O Si O O Si O O O O O O O O O Si O O Si O O Hf Hf O O O O Hf O Hf O O O O O O O Hf O O O O Hf Hf O O O Hf Hf O O Hf Hf O O O Hf O O O O O O O Hf Hf O Hf O O O O O O O O Hf O Hf O Hf Hf O O Hf O Hf O Hf O Hf Hf O O Dy Dy Dy O O O Ge O O O Dy O Dy O O O Ge O O Dy", "tags": "000101000001100001110101011000110100001110110110101011000011010011101011212221211122111211212222122122212211221122212211112211121211211221221111111111111111111111111", "positions_angstrom": [[4.517, 4.554, 6.122], [3.075, 4.313, 6.815], [4.161, 9.939, 6.139], [8.827, 8.536, 12.903], [8.043, 7.101, 6.205], [4.074, 0.372, 10.196], [4.951, 3.144, 5.466], [3.866, 0.668, 8.62], [1.1, 3.578, 8.482], [8.564, 9.489, 8.571], [5.426, 1.963, 6.483], [7.521, 0.571, 10.578], [10.118, 9.423, 13.622], [9.339, 2.092, 8.21], [1.422, 2.11, 6.375], [8.844, 5.83, 5.608], [1.598, 0.598, 6.956], [8.622, 7.55, 17.787], [6.84, 1.467, 11.802], [8.972, 8.871, 11.284], [9.036, 8.365, 6.267], [5.677, 5.337, 11.93], [6.899, 2.22, 7.048], [2.6, 7.732, 11.92], [2.257, 0.732, 8.434], [5.625, 6.753, 11.17], [8.712, 10.026, 10.148], [7.51, 6.721, 7.702], [4.508, 1.939, 7.836], [8.569, 0.456, 6.314], [3.218, 0.188, 12.77], [2.831, 0.079, 11.224], [5.689, 4.797, 7.229], [4.22, 7.596, 11.693], [2.621, 10.382, 5.92], [6.006, 6.187, 8.001], [9.541, 4.578, 6.324], [8.461, 1.982, 6.829], [2.076, 6.192, 11.697], [5.691, 6.335, 9.592], [1.822, 1.362, 10.968], [9.264, 9.726, 7.103], [5.22, 3.821, 12.253], [2.538, 4.915, 12.649], [1.624, 3.633, 6.929], [3.567, 3.797, 12.006], [0.211, 1.593, 11.008], [5.227, 0.574, 5.668], [6.617, 7.82, 11.785], [0.638, 4.596, 6.065], [3.419, 5.535, 13.871], [5.017, 7.252, 7.28], [10.085, 0.4, 10.165], [4.017, 5.945, 15.293], [9.304, 4.631, 7.957], [4.519, 5.859, 5.131], [5.155, 7.275, 5.654], [0.322, 10.137, 7.148], [7.99, 2.031, 12.833], [6.021, 2.796, 11.262], [6.736, 7.377, 5.27], [9.02, 7.086, 13.559], [4.384, 8.617, 5.233], [4.37, 9.854, 7.779], [2.194, 9.038, 11.014], [10.479, 1.643, 12.594], [1.27, 6.561, 16.722], [8.979, 3.137, 5.807], [2.253, 8.079, 13.486], [10.008, 3.449, 8.842], [5.831, 0.568, 12.619], [10.08, 3.089, 10.466], [3.736, 2.931, 22.349], [8.949, 6.958, 19.667], [8.979, 1.52, 21.863], [3.738, 1.558, 23.823], [1.988, 4.048, 22.046], [5.412, 7.816, 17.922], [0.237, 2.934, 22.344], [5.956, 0.015, 18.811], [5.39, 1.639, 19.617], [4.02, 5.409, 19.179], [5.484, 1.52, 21.863], [3.733, 6.818, 23.794], [7.179, 1.929, 15.736], [3.259, 0.132, 19.911], [7.41, 2.46, 20.12], [1.991, 9.305, 22.035], [5.309, 6.829, 19.695], [4.241, 9.815, 15.739], [7.236, 4.379, 23.867], [0.409, 2.85, 20.277], [3.732, 4.376, 23.869], [0.239, 8.188, 22.315], [5.484, 5.526, 23.433], [8.984, 4.045, 22.052], [1.127, 1.387, 17.766], [3.742, 9.614, 23.853], [8.989, 0.264, 23.441], [1.973, 9.07, 19.561], [5.484, 4.046, 22.057], [0.238, 4.379, 23.862], [7.239, 8.185, 22.319], [3.974, 3.889, 17.904], [0.235, 6.818, 23.787], [5.482, 6.773, 21.841], [3.803, 1.789, 17.976], [7.828, 4.065, 18.717], [5.493, 9.303, 22.038], [1.988, 6.778, 21.837], [1.55, 10.451, 15.057], [3.728, 2.874, 20.233], [7.233, 1.56, 23.824], [0.24, 9.616, 23.853], [0.238, 1.56, 23.814], [9.467, 1.377, 19.667], [3.74, 8.186, 22.316], [7.233, 6.819, 23.795], [6.659, 3.728, 15.423], [3.665, 7.98, 20.22], [1.942, 3.889, 18.204], [1.358, 6.849, 18.287], [8.98, 6.775, 21.838], [7.243, 9.615, 23.858], [7.21, 8.178, 20.101], [5.868, 3.253, 18.317], [2.316, 2.424, 15.725], [1.988, 5.526, 23.426], [0.608, 0.184, 19.984], [7.233, 2.932, 22.35], [2.218, 9.385, 17.666], [7.35, 9.226, 18.246], [8.986, 5.526, 23.428], [7.657, 9.428, 13.61], [7.068, 5.671, 19.666], [5.491, 0.264, 23.442], [1.992, 1.522, 21.861], [0.524, 3.046, 16.772], [8.988, 9.303, 22.036], [1.991, 0.264, 23.439], [7.58, 4.886, 16.912], [2.089, 1.701, 19.634], [2.749, 0.506, 16.698], [0.196, 7.937, 20.234], [6.91, 9.13, 16.221], [1.931, 1.82, 13.672], [8.504, 0.768, 14.611], [9.54, 3.652, 13.19], [8.126, 4.65, 14.44], [5.5, 3.505, 13.792], [4.735, 4.716, 16.126], [1.047, 8.887, 14.484], [2.805, 6.391, 16.239], [0.29, 5.272, 16.344], [9.665, 5.166, 19.352], [5.481, 9.146, 13.164], [8.775, 10.48, 18.496], [8.828, 6.404, 15.728], [10.089, 2.481, 15.047], [5.055, 7.23, 15.105], [0.544, 7.728, 15.75], [5.255, 8.558, 16.346], [1.262, 4.072, 13.131], [9.359, 2.77, 18.075], [1.402, 5.3, 19.822]]}, "structure_after_r2SCAN": {"cell_angstrom": [10.5, 10.5, 29.0], "elements": "Si O Si Si Si O O Si O O Si O O O O O Si O Si O O O O Si O Si Si O O O O Si O O O Si Si Si O O O Si Si Si Si O Si O O O O O O Si O O Si O O O O O O O O O Si O O Si O O Hf Hf O O O O Hf O Hf O O O O O O O Hf O O O O Hf Hf O O O Hf Hf O O Hf Hf O O O Hf O O O O O O O Hf Hf O Hf O O O O O O O O Hf O Hf O Hf Hf O O Hf O Hf O Hf O Hf Hf O O Dy Dy Dy O O O Ge O O O Dy O Dy O O O Ge O O Dy", "tags": "000101000001100001110101011000110100001110110110101011000011010011101011212221211122111211212222122122212211221122212211112211121211211221221111111111111111111111111", "positions_angstrom": [[4.517, 4.554, 6.122], [3.075, 4.313, 6.815], [4.161, 9.939, 6.139], [8.704, 8.604, 12.764], [8.043, 7.101, 6.205], [4.113, 0.384, 10.173], [4.951, 3.144, 5.466], [3.866, 0.668, 8.62], [1.1, 3.578, 8.482], [8.564, 9.489, 8.571], [5.426, 1.963, 6.483], [7.626, 0.682, 10.443], [10.071, 9.39, 13.515], [9.339, 2.092, 8.21], [1.422, 2.11, 6.375], [8.844, 5.83, 5.608], [1.598, 0.598, 6.956], [8.774, 7.42, 17.534], [6.922, 1.653, 11.584], [9.01, 8.906, 11.174], [9.036, 8.365, 6.267], [5.929, 5.511, 11.914], [6.899, 2.22, 7.048], [2.625, 7.734, 11.754], [2.257, 0.732, 8.434], [5.701, 6.901, 11.136], [8.762, 10.074, 10.084], [7.51, 6.721, 7.702], [4.508, 1.939, 7.836], [8.569, 0.456, 6.314], [3.288, 0.122, 12.701], [2.862, 0.063, 11.167], [5.689, 4.797, 7.229], [4.251, 7.642, 11.631], [2.621, 10.382, 5.92], [6.006, 6.187, 8.001], [9.541, 4.578, 6.324], [8.461, 1.982, 6.829], [2.11, 6.221, 11.394], [5.704, 6.385, 9.576], [1.874, 1.378, 10.968], [9.264, 9.726, 7.103], [5.382, 3.98, 11.938], [2.657, 4.898, 12.226], [1.624, 3.633, 6.929], [3.798, 4.034, 11.445], [0.254, 1.553, 10.943], [5.227, 0.574, 5.668], [6.626, 8.066, 11.668], [0.638, 4.596, 6.065], [3.439, 5.429, 13.542], [5.017, 7.252, 7.28], [10.183, 0.381, 10.049], [4.046, 5.809, 14.965], [9.304, 4.631, 7.957], [4.519, 5.859, 5.131], [5.155, 7.275, 5.654], [0.322, 10.137, 7.148], [8.066, 2.198, 12.618], [6.25, 3.016, 10.931], [6.736, 7.377, 5.27], [8.823, 7.16, 13.417], [4.384, 8.617, 5.233], [4.37, 9.854, 7.779], [2.218, 9.06, 10.87], [10.454, 1.521, 12.512], [1.325, 6.47, 16.44], [8.979, 3.137, 5.807], [2.172, 8.004, 13.295], [10.008, 3.449, 8.842], [5.805, 0.839, 12.342], [10.101, 3.07, 10.457], [3.836, 2.732, 22.021], [9.034, 6.742, 19.379], [9.079, 1.321, 21.536], [3.838, 1.36, 23.495], [2.089, 3.85, 21.719], [5.476, 7.656, 17.618], [0.337, 2.735, 22.016], [6.061, -0.136, 18.421], [5.508, 1.47, 19.278], [4.168, 5.212, 18.815], [5.585, 1.321, 21.535], [3.834, 6.62, 23.466], [7.381, 1.929, 15.419], [3.348, -0.097, 19.583], [7.522, 2.28, 19.779], [2.091, 9.107, 21.707], [5.402, 6.64, 19.37], [4.45, 9.694, 15.394], [7.337, 4.18, 23.54], [0.505, 2.646, 19.945], [3.833, 4.178, 23.541], [0.34, 7.99, 21.987], [5.585, 5.328, 23.105], [9.085, 3.847, 21.724], [1.258, 1.255, 17.464], [3.842, 9.416, 23.525], [9.089, 0.065, 23.113], [2.062, 8.846, 19.21], [5.584, 3.848, 21.729], [0.339, 4.18, 23.534], [7.339, 7.986, 21.991], [4.058, 3.698, 17.538], [0.336, 6.62, 23.459], [5.582, 6.575, 21.513], [3.924, 1.604, 17.695], [7.897, 3.892, 18.363], [5.594, 9.104, 21.71], [2.089, 6.58, 21.509], [1.576, 10.41, 14.847], [3.836, 2.676, 19.919], [7.334, 1.362, 23.497], [0.341, 9.418, 23.525], [0.338, 1.361, 23.486], [9.572, 1.198, 19.329], [3.841, 7.987, 21.989], [7.334, 6.62, 23.468], [6.753, 3.678, 15.051], [3.752, 7.761, 19.893], [2.048, 3.793, 17.922], [1.519, 6.746, 18.003], [9.081, 6.576, 21.51], [7.343, 9.417, 23.53], [7.3, 8.008, 19.771], [5.957, 3.088, 17.983], [2.524, 2.397, 15.537], [2.088, 5.328, 23.098], [0.695, -0.031, 19.628], [7.334, 2.734, 22.022], [2.379, 9.224, 17.319], [7.46, 9.048, 17.929], [9.086, 5.328, 23.1], [7.653, 9.689, 13.374], [7.192, 5.481, 19.363], [5.592, 0.066, 23.114], [2.092, 1.324, 21.534], [0.654, 2.99, 16.581], [9.089, 9.105, 21.708], [2.092, 0.066, 23.111], [7.599, 4.798, 16.607], [2.202, 1.481, 19.356], [2.891, 0.361, 16.419], [0.297, 7.714, 19.921], [7.074, 8.761, 15.898], [1.951, 1.826, 13.558], [8.792, 0.864, 14.266], [9.685, 3.716, 12.923], [8.238, 4.632, 14.154], [5.52, 3.482, 13.452], [4.775, 4.584, 15.788], [1.024, 8.846, 14.307], [2.828, 6.277, 15.886], [0.332, 5.199, 16.099], [9.798, 4.985, 19.003], [5.451, 9.453, 13.037], [8.864, 10.337, 18.125], [8.812, 6.396, 15.508], [10.382, 2.56, 14.746], [5.095, 7.06, 14.793], [0.552, 7.659, 15.54], [5.374, 8.342, 16.018], [1.442, 3.941, 12.661], [9.455, 2.612, 17.737], [1.509, 5.181, 19.536]]}, "notes_on_the_results": {"known_limit": "Where our DFT code holds a lanthanide's 4f shell in the core, it uses pslibrary's PAW files with an added f projector. That projector was set by agreement with VASP, so a repeat in VASP isn't wholly independent. "}, "run_times": ["melt and quench of 2 cells with the learned potential PET-MAD, 64 runs (165 atoms): 2,456 to 5,057 s each on 4 vCPUs (AMD EPYC, Intel Xeon).", "r²SCAN relaxation in our DFT code, 128 runs (165 atoms): 150 to 1,393 s each on 16 vCPUs (AMD EPYC, Intel Xeon).", "HSE06 single point in our DFT code, 3 runs (165 atoms): 461 to 1,679 s each on 16 vCPUs (AMD EPYC, Intel Xeon)."]}